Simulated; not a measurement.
{"formula": "Sn4SI6", "space_group": "C2/m", "property": "one free layer's structure and bands, and the energy to peel it off the crystal", "method": {"name": "r²SCAN+rVV10, with HSE06 for the gap that is marked so", "program": "dft", "known_error": "In our tests its exfoliation energies lay within the wide scatter of measurements for three crystals and 35% under the one measurement for a fourth, the gaps of 11 monolayers were on average a fifth narrower than tunnelling spectra give on a substrate (which itself narrows them), and the ionisation energies of three dichalcogenides were within 0.15 eV of the usual values on a substrate, so that with the narrow gaps their affinities came out 0.4 to 0.6 eV too large, while wide-gap BN's ionisation energy was 1.5 eV too small. Those tests were all without HSE06."}, "notes": ["Energies are for each Å² that the layer has in the crystal.", "X lies along the layer's a, and Y along its b.", "Here k is in the reciprocal vectors of the layer's cell.", "The layer's other figures leave out spin–orbit coupling.", "The layer was relaxed with about 14 Å of vacuum between its images, keeping its symmetry, and wasn't tested for distortions or unstable vibrations. Its cell is converged to about 0.3% by its stress, with any steps made between relaxations in fixed cells.", "The space group and the ground state are the bulk crystal's, as are the sizes of the errors in the later notes, though their warnings about the method hold for the layer too.", "The remaining notes are on the crystal's structure and ground state.", "The gap of a halide in r²SCAN+rVV10 is typically 25 to 35% too narrow, by our tests.", "With spin–orbit coupling a gap in r²SCAN+rVV10 is usually too narrow, so it needn't be nearer the real one than the gap without."], "caution": "Some of these results are doubtful; see the notes after them.", "values": {"exfoliation_energy_meV_per_Å2": null, "exfoliation_energy_without_relaxing_the_layer_meV_per_Å2": 26.2, "layer_band_gap_eV": null, "layer_spacing_in_the_crystal_Å": 6.34, "shortest_contact_between_layers_Å": 3.65}, "structure": {"free_layer": {"layer_group_in_its_standard_setting": "p2_1/m11", "cell": {"a": 4.406, "b": 26.412, "gamma": 90.0}, "columns": ["element", "x", "y", "height_Å"], "atoms": [["Sn", 0.25, 0.3712, -1.604], ["Sn", 0.25, 0.5238, -1.581], ["Sn", 0.75, 0.2157, -1.227], ["Sn", 0.25, 0.0731, -0.324], ["Sn", 0.75, 0.9269, 0.324], ["Sn", 0.25, 0.7843, 1.227], ["Sn", 0.75, 0.4762, 1.581], ["Sn", 0.75, 0.6288, 1.604], ["S", 0.75, 0.5511, -0.077], ["S", 0.25, 0.4489, 0.077], ["I", 0.25, 0.2516, -3.212], ["I", 0.75, 0.4424, -3.094], ["I", 0.75, 0.1082, -2.468], ["I", 0.25, 0.9623, -1.734], ["I", 0.75, 0.8192, -0.954], ["I", 0.25, 0.6723, -0.312], ["I", 0.75, 0.3277, 0.312], ["I", 0.25, 0.1808, 0.954], ["I", 0.75, 0.0377, 1.734], ["I", 0.25, 0.8918, 2.468], ["I", 0.25, 0.5576, 3.094], ["I", 0.75, 0.7484, 3.212]], "relaxed_in": "r²SCAN+rVV10"}, "bulk_crystal": {"cell": {"a": 14.187, "b": 4.409, "c": 25.246, "beta": 93.5}, "sites": [["Sn", "4i", 0.0359, 0, 0.2161], ["Sn", "4i", 0.1306, 0, 0.4834], ["Sn", "4i", 0.2048, 0, 0.6457], ["Sn", "4i", 0.2783, 0, 0.084], ["S", "4i", 0.2768, 0, 0.5518], ["I", "4i", 0.0611, 0, 0.899], ["I", "4i", 0.1377, 0, 0.3347], ["I", "4i", 0.3197, 0, 0.8179], ["I", "4i", 0.3568, 0, 0.9744], ["I", "4i", 0.3979, 0, 0.2519], ["I", "4i", 0.4307, 0, 0.4176]], "relaxed_in": "r²SCAN+rVV10", "starting_structure": "a measured one from the Crystallography Open Database"}}, "ground_state": {"method": "r²SCAN+rVV10", "program": "dft", "energy_above_hull_meV_per_atom": 4, "magnetic_order": "none"}, "notes_on_the_results": {"notes": ["As the free layer relaxes it breaks or forms bonds (I–Sn goes from 4.47 to 3.12 Å), so it's no longer the crystal's layer. So the relaxed layer's figures are unreliable, and none is given as a value. Its structure is given as its runs left it.", "The layer changes its shape when it's freed, with atoms moving by up to 1.4 Å.", "The layer's gap comes out indirect, with its valence top at a point near k = (0.13, 0.5) and its conduction bottom at Γ, but by under 0.1 eV, too little for the method to settle.", "In HSE06, by the DFT code, at the same positions and without spin–orbit coupling, the layer's gap is 2.31 eV, direct or nearly so. The crystal's gap in HSE06 is 1.75 eV.", "In the DFT code's r²SCAN+rVV10, the layer's gap is 1.78 eV with spin–orbit coupling and 1.91 eV without. The edges weren't searched for, so the gap with it may be narrower.", "The shortest contact between the crystal's layers is Sn–I, which may be partly a chemical bond, unlike those in the van der Waals crystals of our tests.", "The remaining notes are on the crystal's structure and ground state.", "The ground state's band edges weren't searched for again with spin–orbit coupling, so its gap with that may be too wide."]}, "run_times": {"this_property": ["r²SCAN+rVV10 single point, 4 runs (22 atoms): from 10 s (25 k-points) to 18 s (5 k-points, cell with vacuum) on 16 vCPUs (AMD EPYC), summing to 51 s.", "r²SCAN+rVV10 single point, 2 runs (22 atoms, 5 k-points, cell with vacuum): 30 to 34 s each on 4 vCPUs (AMD EPYC).", "r²SCAN+rVV10 relaxation in a fixed cell, 7 runs (22 atoms, 5 k-points, cell with vacuum): from 29 s (5 steps) to 56 s (16 steps) on 16 vCPUs (AMD EPYC), summing to 4.5 min.", "r²SCAN+rVV10 single point with band energies, 6 runs (22 atoms, 5 k-points, cell with vacuum): from 19 s (bands at 8 k-points) to 72 s (bands at 28 k-points) on 16 vCPUs (AMD EPYC), summing to 4.3 min.", "HSE06 single point with band energies, 2 runs (22 atoms, bands at 3 k-points): 34 s (15 k-points) and 71 s (4 k-points, cell with vacuum) on 32 vCPUs (AMD EPYC).", "r²SCAN+rVV10+SOC single point with band energies (22 atoms, 5 k-points, bands at 14 k-points, cell with vacuum): 92 s on 16 vCPUs (AMD EPYC).", "Together these used 4.0 vCPU-hours."]}}